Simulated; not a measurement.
{"formula": "Sr2RhIr3Sn4", "space_group": "P-4m2", "property": "Mössbauer parameters", "of": {"nucleus": "193Ir"}, "method": {"name": "r²SCAN", "program": "dft", "known_error": "These runs use's own PAW data, which differ from the ground state's."}, "notes": ["Spin–orbit coupling is left out, which can move the gradients at and beside Ir and Sn. In our tests it moved some heavy elements' by next to nothing, and Bi's in Bi₂Se₃ by over half.", "The line was fitted to shifts from −2.26 to +0.26 mm/s, so one outside that range may be further off."], "values": {"sites": {"Ir1": {"isomer_shift_mm_per_s": -0.58, "quadrupole_splitting_mm_per_s": 1.34, "Vzz_1e21_V_per_m2": 8.67, "asymmetry": 0, "Vzz_axis": "along c"}, "Ir2": {"isomer_shift_mm_per_s": 0.38, "quadrupole_splitting_mm_per_s": -1.35, "Vzz_1e21_V_per_m2": -8.75, "asymmetry": 0.04, "Vzz_axis": "along c (towards a neighbouring Sn)"}}, "mean_isomer_shift_mm_per_s": 0.06}, "structure": {"cell": {"a": 4.528, "c": 10.85}, "sites": [["Sr", "2g", 0, 0.5, 0.2448], ["Rh", "1a", 0, 0, 0], ["Ir", "1b", 0.5, 0.5, 0], ["Ir", "2g", 0, 0.5, 0.6308], ["Sn", "1c", 0.5, 0.5, 0.5], ["Sn", "1d", 0, 0, 0.5], ["Sn", "2g", 0, 0.5, 0.8745]], "relaxed_in": "r²SCAN", "starting_structure": "a calculated one from the Alexandria database"}, "ground_state": {"method": "r²SCAN", "program": "dft", "energy_above_hull_meV_per_atom": 0, "magnetic_order": "none"}, "notes_on_the_results": {"notes": ["The parameters are for atoms at rest. Velocities are for the γ ray of 73 keV. The splitting has the sign of eQVzz, for the ground level's tabulated quadrupole moment Q of +751 mb (Stone, IAEA, INDC(NDS)-0833, 2021). A site's number counts its element's sites in the structure's order.", "By Löwdin's projections in the DFT code, Ir1's d orbitals hold 8.21 electrons, and dxy + dx²−y² − (dxz + dyz)/2 − dz² is −0.19, with z along the axis of Vzz; Ir2's d orbitals hold 8.28 electrons, and dxy + dx²−y² − (dxz + dyz)/2 − dz² is +0.02, with z along the axis of Vzz. These counts move charge from anions to cations, so they compare only between sites with like neighbours, and to about 0.03 electron. A positive imbalance makes Vzz more positive, but uneven p orbitals, which aren't counted, often outweigh it.", "The isomer shift is against Ir metal, from the density at the nucleus by a straight line that is fitted to the measured shifts of 7 sites. So few sites make the known error itself unsure, and five of them are complex ions, which we calculated in salts of our own choice."]}, "run_times": {"this_property": ["r²SCAN single point with electric field gradients (10 atoms, 1,690 k-points): 5.4 min on 4 vCPUs (Intel Xeon).", "r²SCAN single point with electric field gradients on a coarser k-mesh as a check (10 atoms, 784 k-points): 1.9 min on 4 vCPUs (Intel Xeon).", "r²SCAN single point (10 atoms, 384 k-points): 43 s on 4 vCPUs (AMD EPYC).", "Together these used 32 vCPU-minutes."]}}